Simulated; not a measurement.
{"formula": "Mg2Pt9Ge", "space_group": "P4/mmm", "property": "relaxed structure and formation energy", "method": {"name": "r²SCAN", "program": "our DFT code", "known_error": "On alloys and other crystals with few anions or none in our tests, it missed measured formation enthalpies by 0.05 eV per atom and volumes by 1.5% on average. Its competing phases and elements may have used any of our builds. Put on one zero, their energies agreed within 0.13 meV per atom in nine of ten, but about one magnetic run in fifty ended in another state."}, "notes": ["A learned potential took the relaxation's first steps, and DFT finished it. No distortion of lower symmetry was looked for, except any that an order of spins or orbitals brings, so the crystal may be unstable against one.", "The values with spin–orbit coupling rest on a further run, with no atom moved. All the others leave it out. In our tests on six compounds, our DFT code and VASP differed by 0.01 eV per atom on average in the coupling's effect on the formation energy.", "The hull is built from a list of measured and predicted phases of these elements, in the same method. Most of those were relaxed by a learned potential and then loosely by DFT, which in a few left the potential's cell as it was.", "In our tests the cohesive energies of 22 transition metals missed by 0.4 eV per atom on average, and a compound carries its elements' errors in proportion.", "The states at the Fermi level are averaged over about 0.1 eV.", "A label such as Pt1 counts that element's sites, in the structure's order.", "The formation energy is relative to hcp Mg, fcc Pt and diamond Ge.", "Our list of phases has no other structure of this formula, so none was compared."], "structure": {"cell": {"a": 3.919, "c": 11.831}, "sites": [["Mg", "2g", 0, 0, 0.3349], ["Pt", "1c", 0.5, 0.5, 0], ["Pt", "2e", 0, 0.5, 0.5], ["Pt", "2h", 0.5, 0.5, 0.3332], ["Pt", "4i", 0, 0.5, 0.1669], ["Ge", "1a", 0, 0, 0]], "relaxed_in": "r²SCAN", "before_relaxation": {"source": "a calculated one from the Alexandria database", "space_group": "P4/mmm", "cell": {"a": 3.954, "c": 11.944}, "sites": [["Mg", "2g", 0, 0, 0.3349], ["Pt", "1c", 0.5, 0.5, 0], ["Pt", "2e", 0, 0.5, 0.5], ["Pt", "2h", 0.5, 0.5, 0.3333], ["Pt", "4i", 0, 0.5, 0.1673], ["Ge", "1a", 0, 0, 0]]}}, "values": {"formation_energy_eV_per_atom": -0.506, "energy_above_hull_meV_per_atom": 27, "cohesive_energy_eV_per_atom": 5.37, "band_gap_eV": 0.0, "states_at_fermi_level_per_eV_per_atom": 0.73, "unenhanced_sommerfeld_coefficient_mJ_per_K2_per_mol_of_atoms": 1.72, "density_g_per_cm3": 17.15, "volume_Å3_per_atom": 15.15, "magnetic_order": "none", "formation_energy_with_spin_orbit_eV_per_atom": -0.474, "band_gap_with_spin_orbit_eV": 0.0, "states_at_fermi_level_with_spin_orbit_per_eV_per_atom": 0.75, "dimensions_of_bonding": 3, "is_polar": false, "nearest_neighbours_Å": {"Mg–Pt": 2.77, "Pt–Ge": 2.77, "Pt–Pt": 2.77}, "neighbours": {"Mg": "12 Pt (8 at 2.77 and 4 at 2.79 Å) [cuboctahedron]", "Pt1": "4 Ge at 2.77 Å and 8 Pt at 2.78 Å [cuboctahedron]", "Pt2": "4 Mg at 2.77 Å and 8 Pt (4 at 2.77 and 4 at 2.78 Å) [cuboctahedron]", "Pt3": "4 Mg at 2.77 Å and 8 Pt at 2.78 Å [cuboctahedron]", "Pt4": "8 Pt (4 at 2.77 and 4 at 2.78 Å), 2 Ge at 2.78 Å and 2 Mg at 2.79 Å [cuboctahedron]", "Ge": "12 Pt (4 at 2.77 and 8 at 2.78 Å) [cuboctahedron]"}, "shortest_distances_of_other_pairs_Å": {"Mg–Mg": 3.91, "Ge–Ge": 3.92, "Mg–Ge": 3.96}, "lowest_mixture_of_other_formulas": [{"formula": "MgPt3", "space_group": "Pm-3m", "share_of_atoms": 0.417, "formation_energy_eV_per_atom": -0.625, "structure_is_from": "the Materials Project"}, {"formula": "MgPt7Ge2", "space_group": "I4/mmm", "share_of_atoms": 0.417, "formation_energy_eV_per_atom": -0.514, "structure_is_from": "Alexandria"}, {"formula": "MgPt7", "space_group": "Fm-3m", "share_of_atoms": 0.167, "formation_energy_eV_per_atom": -0.348, "structure_is_from": "the Materials Project"}], "energy_above_that_mixture_meV_per_atom": 27}, "notes_on_the_results": {"notes": ["The relaxed crystal is itself among the listed phases, one from Alexandria.", "No lower state came from starting with parallel spins."]}, "run_times": {"relaxation_and_ground_state": ["The learned potential PET-MAD, first guess at the structure, which DFT may not use (12 atoms): 12 s on 4 vCPUs (Intel Xeon).", "Our DFT code, r²SCAN single point, 5 runs (12 atoms): from 9 s (243 k-points, light settings) to 18 s (486 k-points) on 4 vCPUs (AMD EPYC), summing to 69 s.", "Our DFT code, r²SCAN relaxation (12 atoms, 196 k-points, 4 steps): 10 s on 16 vCPUs (AMD EPYC).", "Our DFT code, r²SCAN single point with band energies (12 atoms, 256 k-points, bands at 126 k-points): 10 s on 16 vCPUs (AMD EPYC).", "Our DFT code, r²SCAN single point with density of states (12 atoms, 128 k-points, 1,024-point k-mesh for the density of states): 10 s on 16 vCPUs (AMD EPYC).", "Our DFT code, r²SCAN+SOC single point with density of states (12 atoms, 128 k-points, 1,024-point k-mesh for the density of states): 32 s on 16 vCPUs (AMD EPYC).", "Together these used 22 vCPU-minutes."]}}